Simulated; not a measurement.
{"formula": "ScFe4Sn6", "space_group": "I-42m", "property": "magnetic ground state among collinear orders", "method": {"name": "r²SCAN", "program": "dft", "known_error": "On metals of V to Ni other than oxides and halides in our tests, it told rightly whether a magnet has a net moment or is an antiferromagnet in 82 of 96, made strong magnets' net moments 14% too large on average, and gave moments to 13 of 22 that have no magnetic order. Its competing phases and elements may have used any of our builds. Put on one zero, their energies agreed within 0.13 meV per atom in nine of ten, but about one magnetic run in fifty ended in another state."}, "notes": ["The moments are spins alone, and a site's is that within a sphere whose radius is about 0.4 of its atom's shortest bond.", "A label such as Sn2 counts that element's sites, in the structure's order.", "The values with spin–orbit coupling rest on a further run, with no atom moved and the spins started along c. All the others leave it out.", "The polarisation is averaged over about 0.1 eV.", "Moments that are too large can reverse the polarisation's sign, as they do in iron.", "r²SCAN puts the magnetic metals Cr, Fe and Co too low in energy beside many of their compounds, so one that has been made can seem unstable, most of all where that element is among its competing phases. r²SCAN puts grey tin, the reference for Sn, about 0.1 eV per atom too far below white tin, the metal (against the real difference in Mehl et al., arXiv:2010.07168). So a metal's formation energy can be about 0.1 eV too high for each Sn atom, as our fit to measured intermetallics also finds, with a wide scatter. That changes its energy above the hull only where elemental Sn is a competing phase.", "In our tests r²SCAN made most magnetic metals' net moments too large, a few by over half. A weak moment can be several times too large, and even a large one may not be real."], "caution": "Some of these results are doubtful; see the notes after them.", "structure": {"cell": {"a": 6.805, "c": 9.517}, "sites": [["Sc", "2a", 0, 0, 0], ["Fe", "8i", 0.1578, 0.1578, 0.4414], ["Sn", "4c", 0, 0.5, 0], ["Sn", "8i", 0.1763, 0.1763, 0.7248]], "relaxed_in": "r²SCAN", "starting_structure": "a calculated one from the Alexandria database"}, "values": {"magnetic_order": "ferromagnetic", "kind_of_order_is_decided_in_this_method": true, "net_moment_μB_per_formula_unit": 9.04, "magnetisation_T": 0.48, "site_moments_μB": {"Sc": -0.05, "Fe": 2.48, "Sn2": -0.04}, "spin_polarisation_at_fermi_level_percent": 5, "with_spin_orbit": {"sizes_of_spin_moments_μB": {"Fe": 2.47}, "net_spin_moment_μB_per_formula_unit": 8.98}, "without_it_on_the_same_k_points": {"sizes_of_spin_moments_μB": {"Fe": 2.47}, "net_spin_moment_μB_per_formula_unit": 8.98}, "list_of_orders": [{"order": "parallel spins", "energy_meV_per_magnetic_atom": 0}, {"order": "spins opposed in none of the Fe–Fe pairs at 2.42 Å, all at 4.79 Å and half at 5.08 Å", "energy_meV_per_magnetic_atom": 17.7}, {"order": "spins opposed in none of the Fe–Fe pairs at 2.42 Å, half at 4.79 Å and half at 5.08 Å", "energy_meV_per_magnetic_atom": 32}, {"order": "spins opposed in none of the Fe–Fe pairs at 2.42 Å, none at 4.79 Å and all at 5.08 Å", "energy_meV_per_magnetic_atom": 48}, {"order": "spins opposed in all of the Fe–Fe pairs at 2.42 Å, all at 4.79 Å and all at 5.08 Å", "energy_meV_per_magnetic_atom": 290}]}, "ground_state": {"method": "r²SCAN", "program": "dft", "energy_above_hull_meV_per_atom": 180}, "notes_on_the_results": {"notes": ["By their coarse meshes of k-points, the list's energies can be several meV off.", "This is the lowest state found from 13 collinear starts. The list's distances and energies, per Fe, are from rougher runs with fewer k-points, on the structure relaxed from parallel spins. With the two compared states relaxed and with the full k-points, the best other state lies 5.5 meV per Fe higher. The list leaves out further states, from +136 up.", "The best other state, which lay at +17.7 meV per Fe in the rougher runs, has relaxed into a structure that differs from the ground state's by a strain of up to 1.7% and shifts of up to 0.06 Å. A start with parallel spins that is relaxed from there reaches no clearly lower form."]}}